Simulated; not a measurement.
{"subject": "Diffusion of one Bi adatom on bare TiC(100)", "series": ["Adatoms on bare TiC(100), in which the adatom changes", "Bi adatoms on bare faces of compounds and semiconductors, in which the substrate changes"], "substrate": "The cell has Ti₃₆C₃₆ and one adatom, in 9.17 × 9.17 Å at 90°, and is 22.0 Å high. The slab was cut from the bulk crystal, with 4 atomic layers. The lowest 2 are held at the bulk's places. Its lattice constants are r²SCAN+rVV10's. The clean slab was relaxed in each semilocal method, also from one random shake, which found nothing lower by over 0.02 eV.", "method": {"r²SCAN+rVV10": "Plane-wave PAW in the DFT code, with a cutoff of 450 eV (the middle of a smooth one), 4 × 4 k-points shifted off Γ, Gaussian smearing of 0.15 eV extrapolated to zero, and a dipole correction. Sites and saddles were run without spin, unless a test of each found a lower magnetic state. Each site and saddle is converged to 0.03 eV/Å on DFT's own forces, and each saddle's DFT curvature along its path is negative or nearly zero, unless a doubt says otherwise. Forces had an SCF tolerance of 1e-6 eV an atom, which is looser than the default. Each energy had the default, and the program's search for lower electronic states.", "rev-vdW-DF2": "Converged in the same way in the same cell, with a cutoff of 420 eV. Its points began at r²SCAN+rVV10's, and it had no search of its own for other sites or paths.", "RPBE": "Converged in the same way in the same cell, with a cutoff of 420 eV. Its points began at r²SCAN+rVV10's, and it had no search of its own for other sites or paths.", "search": "The learned potential PET-MAD-S v1.6.0, corrected to this case's 13 r²SCAN+rVV10 points, proposed the structures. From 6 unlike places it found 2 sites and traced 2 paths between sites. Exchange with the surface's atoms isn't covered. Every energy here is DFT's, but which sites a saddle joins, and the stability of each point in other directions, rest on that corrected potential.", "left_out": "The energies have no zero-point or thermal part, and no spin–orbit coupling. The cell is neutral, and the surface has no defects but those named."}, "known_errors": ["Against 87 measured barriers on flat faces, mostly of metals, r²SCAN+rVV10's median error is 26% (0.08 eV), more often too high than too low, which misses our mark of 20%. Between cases that share an adatom or a substrate and differ by over 0.1 eV, it has the right order in 169 of 186 pairs, with a mean error of 47% of the mean difference. The measurements have errors too, and those of different laboratories sometimes differ severalfold. Only 9 of them aren't on metals (Ge(001), Si(001), TiO2(110), graphene), and there the median error is 31% (0.09 eV), or 26% in PBEsol.", "Against 26 measured adsorption energies of metal atoms, nearly all on metals, r²SCAN+rVV10's median error is 26% (0.53 eV; always guessing the measured median gives 15%), and it binds too strongly in 21. That misses our mark of 10%.", "A harder search from other starts, begun on another potential, was made for 19 random cases of this sort (4 slower ones, on the less symmetric faces above all, had not ended, and may do worse). It changed 1 of 18 barriers by over 0.03 eV (+0.12 eV), and 3 more had a value in only one of the searches. Rearranged structures are only met by chance, and it met one over 0.1 eV below the usual search's lowest in 4 of those cases. In one its lowest site was 0.1 eV (3%) lower.", "Thicker or wider slabs of this sort weren't tried with an adatom."], "meanings": "An adsorption energy is from the clean slab and the free atom, and is negative where the atom binds. A barrier for hopping is the highest saddle on the lowest route that was found from the adatom's lowest site to a copy of it, less that site's energy. A structure counts as rearranged, and not as a site, if an atom of the slab has left its place, or if the adatom lies over 2 Å below where it would touch the slab from above (by covalent radii).", "energies_eV": {"barrier for hopping, in the easiest direction": {"r²SCAN+rVV10": 0.217, "rev-vdW-DF2": 0.175, "RPBE": 0.202}, "adsorption energy": {"r²SCAN+rVV10": -2.273, "rev-vdW-DF2": -2.552, "RPBE": -1.707}}, "agreement_between_methods": ["The barrier for hopping spans 0.042 eV among these 3 methods, or 21% of their mean size.", "The adsorption energy spans 0.845 eV among these 3 methods, or 39% of their mean size.", "They agree on the sign of each energy that more than one of them gives."], "rates_per_second": {"about": "At 25, 100, 250 and 400 °C, for crossing one copy of that saddle from the site that its barrier counts from, by transition-state theory with no tunnelling or recrossing. Every method takes r²SCAN+rVV10's prefactors, which treat the adatom alone, on a held slab, as a quantum harmonic oscillator. The prefactors haven't been checked against measurements, and an error of 0.1 eV in a barrier changes a rate 49-fold at 25 °C and 5.6-fold at 400 °C.", "hopping, in the easiest direction": {"prefactor": "2.1e12, 2.1e12, 2.1e12, 2.1e12 (from vibrations of 1.6, 2.5 and 4.0 THz at the site, and 1.8 and 3.9 THz across the saddle)", "r²SCAN+rVV10": "4.6e8, 2.5e9, 1.7e10, 5.1e10", "rev-vdW-DF2": "2.4e9, 9.3e9, 4.4e10, 1.0e11", "RPBE": "8.3e8, 4.0e9, 2.4e10, 6.6e10", "fastest_over_slowest": "5.1, 3.7, 2.5, 2.1"}}, "routes_in_r²SCAN+rVV10": {"barrier for hopping, in the easiest direction": "Routes of this height span the whole plane. On the corrected potential one of them has 2 moves, of 1.5 and 1.5 Å, and advances by (3.1, 0.0) Å."}, "sites_and_saddles_in_r²SCAN+rVV10": {"lowest site": {"nearest_neighbours_A": "2 C at 2.46, 2 Ti at 2.74", "height_over_the_clean_slab's_outermost_atom_A": 2.07, "most_displaced_atom_of_the_slab": "C, by 0.14 Å", "adatom's_Bader_charge_e": 0.26, "adatom's_Hirshfeld_moment_muB": 0.0, "change_in_the_work_function_eV": -0.43, "atoms_around_the_adatom_A": "Bi 0.00 0.00 0.00; C 1.51 0.00 -1.93; C -1.52 0.00 -1.93; Ti 0.00 -1.63 -2.20; Ti 0.00 1.63 -2.20; C 1.53 3.08 -2.10; C 1.53 -3.08 -2.10; C -1.53 -3.08 -2.10; C -1.53 3.08 -2.10; Ti 3.06 -1.54 -2.16; Ti 3.06 1.54 -2.16; Ti -3.06 -1.54 -2.16; Ti -3.06 1.54 -2.16"}, "saddle of the hop": {"energy_over_the_lowest_site_eV": 0.217, "nearest_neighbours_A": "1 C at 2.27, 2 Ti at 2.86", "height_over_the_clean_slab's_outermost_atom_A": 2.14, "most_displaced_atom_of_the_slab": "Ti, by 0.07 Å", "adatom's_Bader_charge_e": 0.1, "adatom's_Hirshfeld_moment_muB": 0.0, "change_in_the_work_function_eV": -0.21, "adatom's_rough_share_of_the_motion_along_the_path": 0.84, "atoms_around_the_adatom_A": "Bi 0.00 0.00 0.00; C 0.78 0.00 -2.13; Ti -0.79 -1.60 -2.23; Ti -0.79 1.60 -2.23; C -2.32 0.00 -2.08; Ti 2.30 1.55 -2.23; Ti 2.30 -1.55 -2.23; C 0.75 -3.08 -2.17; C 0.75 3.09 -2.17"}, "other site 1": {"energy_over_the_lowest_site_eV": 0.053, "nearest_neighbours_A": "1 C at 2.22, 4 Ti at 3.12", "height_over_the_clean_slab's_outermost_atom_A": 2.15, "most_displaced_atom_of_the_slab": "C, by 0.07 Å", "adatom's_Bader_charge_e": -0.03, "adatom's_Hirshfeld_moment_muB": 0.0, "change_in_the_work_function_eV": -0.02, "atoms_around_the_adatom_A": "Bi 0.00 0.00 0.00; C 0.00 0.00 -2.22; Ti 1.55 1.55 -2.22; Ti 1.55 -1.55 -2.22; Ti -1.55 1.55 -2.22; Ti -1.55 -1.55 -2.22; C 3.08 0.00 -2.16; C 0.00 3.08 -2.16; C 0.00 -3.08 -2.16; C -3.08 0.00 -2.16"}}, "clean_surface": {"work_function_eV": {"r²SCAN+rVV10": 4.51, "rev-vdW-DF2": 4.66, "RPBE": 4.27}, "top_layer's_d_band_centre_from_the_Fermi_level_eV": {"r²SCAN+rVV10": {"Ti": 1.91}}}, "free_atom": {"moment_muB": {"r²SCAN+rVV10": 3.0, "rev-vdW-DF2": 3.0, "RPBE": 3.0}}, "run_times": ["r²SCAN+rVV10 relaxation of a clean slab (72 atoms): 227 s on 16 vCPUs (AMD EPYC).", "search for sites and paths on the learned potential PET-MAD-S v1.6.0 (73 atoms): 56 s on 8 vCPUs (AMD EPYC).", "r²SCAN+rVV10 single points that steer the search in the DFT code (73 atoms): 16 s on one H100.", "search for sites and paths on the learned potential PET-MAD-S v1.6.0, corrected to the DFT points so far, 2 runs (73 atoms): 140 to 149 s each on 8 vCPUs (Intel Xeon).", "r²SCAN+rVV10 points that settle a minimum, and its search for lower states, in the DFT code, 2 runs (73 atoms): 39 to 47 s each on one H100.", "r²SCAN+rVV10 points that settle a saddle, and its search for lower states, in the DFT code (73 atoms): 50 s on one H100.", "r²SCAN+rVV10 single point of a clean slab, with the search for lower states, in the DFT code (72 atoms): 916 s on 16 vCPUs (Intel Xeon).", "r²SCAN+rVV10 states of a free atom in the DFT code (1 atoms): 44 s on 8 vCPUs (AMD EPYC).", "r²SCAN+rVV10 single points for the adatom's vibrations in the DFT code, 2 runs (73 atoms): 20 to 25 s each on one H100.", "rev-vdW-DF2 relaxation of a clean slab, 2 runs (72 atoms): 14 to 147 s each on 16 vCPUs (AMD EPYC).", "rev-vdW-DF2 single point of a clean slab, with the search for lower states, in the DFT code (72 atoms): 226 s on 16 vCPUs (Intel Xeon).", "rev-vdW-DF2 states of a free atom in the DFT code (1 atoms): 22 s on 8 vCPUs (AMD EPYC).", "rev-vdW-DF2 points that settle a minimum, and its search for lower states, in the DFT code, 2 runs (73 atoms): 34 to 45 s each on one H100.", "rev-vdW-DF2 points that settle a saddle, and its search for lower states, in the DFT code (73 atoms): 30 s on one H100.", "RPBE relaxation of a clean slab, 2 runs (72 atoms): 15 to 129 s each on 16 vCPUs (AMD EPYC).", "RPBE single point of a clean slab, with the search for lower states, in the DFT code (72 atoms): 181 s on 16 vCPUs (Intel Xeon).", "RPBE states of a free atom in the DFT code (1 atoms): 14 s on 8 vCPUs (AMD EPYC).", "RPBE points that settle a minimum, and its search for lower states, in the DFT code, 2 runs (73 atoms): 30 to 36 s each on one H100.", "RPBE points that settle a saddle, and its search for lower states, in the DFT code (73 atoms): 33 s on one H100."]}